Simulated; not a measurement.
{"fragment": "CH3CH2C", "formula": "C3H5", "face": "ScSi(010)", "about": "Part of a network of reactions for the thermal atomic layer deposition of ScSi on itself. The slab was cut from the crystal at rev-vdW-DF2's lattice (a = 3.975, b = 9.870, c = 3.658 Å), and is 7.6 Å thick, with its lowest 50% of atoms held and Sc and Si outermost. In rev-vdW-DF2 it had the lowest surface energy of 26 endings of 9 low-index faces that aren't polar, each in its smallest cell, at chemical potentials midway between those of the film's equilibria with its two neighbouring solids. In rev-vdW-DF2's tests of this slab with Cl, CO and an adatom, a finer k-mesh than the energies' moved an energy of adsorption by up to 0.01 eV (0.6%), a wider cell (where the site was the same) by 0.007 eV (0.3%), and more held layers by 0.02 eV (1.1%), where the percentages are of those energies' mean size. Its low work function can bring the program's warning of density in the vacuum, but 7.5 Å more vacuum moved the energies of HN(CH₃)₂, CH₃ and Br by at most 0.001 eV (0.1% of their binding).", "method": "Plane-wave PAW DFT. rev-vdW-DF2 made the structures and vibrations, from starts that learned potentials proposed, and r²SCAN+rVV10, optB88-vdW and RPBE are single points on those structures. optB88-vdW is close kin to rev-vdW-DF2, so their agreement shows little, and RPBE has no dispersion, so it binds large fragments too weakly. A star marks what is adsorbed. Each fragment is alone in its cell on a clean face, where a film that grows is crowded and rough. Energies are electronic, with no zero-point energy unless they say so. The slab is Sc32Si32, with its lowest 32 atoms held, in a cell of 1.16 nm² by 25 Å, with a dipole correction. Its k-mesh is 2×2 shifted for structures and 3×3 for energies, which are extrapolated from a Gaussian smearing of 0.2 eV. Each energy had a search for lower electronic states. rev-vdW-DF2's also tested for a magnet, and the other methods have spin only where it found one. Free molecules and solids were relaxed in rev-vdW-DF2 too, in cells and meshes of their own, and each method has one cutoff for them and the slab. Atoms count as bonded within 1.22 times the sum of their covalent radii plus 0.1 Å, and hollows of different stacking aren't told apart. Wavenumbers are with the slab held still, so by the reduced mass the stretch of a bond to one of its atoms is too low, by up to about half where that atom is much the lighter.", "search": "The learned potential PET-MAD relaxed 112 starts, which were made by docking it at random sites. It then tried 64 changes to the lowest. Another learned potential relaxed 144 more starts. DFT relaxed 5 of the proposed structures.", "known_errors": ["Against 9 binding energies of H, O and small molecules on Ru, Rh and Ir, derived from measurements, the mean absolute error was 0.33 eV (29% of the mean size) in rev-vdW-DF2, 0.49 (43%) in r²SCAN+rVV10, 0.33 (29%) in optB88-vdW and 0.29 (25%) in RPBE. In rev-vdW-DF2, all of them were too strong. RPBE's error is mostly that of NH₃ and two alkanes, which it binds too weakly or not at all. In rev-vdW-DF2, 7 differences between them of over 0.2 eV (0.61 on average) were 25% off, and 100% had the right sign. So rev-vdW-DF2 missed our pass mark (0.2 eV and 25%, with differences under 50% off and 85% right in sign). Trends between faces are barely tested. No measured case had a halogen, a precursor or a large ligand, or was on Mo or a compound.", "A random 75 early fragments were searched again, about three times as hard and from another seed. In rev-vdW-DF2 that found a state over 0.1 eV lower (3% of a mean formation energy) in 6 of them, by at most 0.8 eV. The larger ones among them had had about 50 to 65 starts on PET-MAD, where later ones have 112."], "first_starts_that_became_something_else_on_PET-MAD": {"CH3CHCH*": 1}, "formation_energy_eV": {"reaction": "3 CH4(g) → CH3CH2C* + 3.5 H2(g)", "rev-vdW-DF2": 2.54, "r²SCAN+rVV10": 2.87, "optB88-vdW": 2.48, "RPBE": 3.54, "range": "1.06 eV, 37% of their mean size (0.39 eV without RPBE)", "signs": "agree"}, "in_rev-vdW-DF2": {"bonded": "C to 2 Sc and 2 Si; C to 1 Sc; H to 1 Sc", "bonds_to_the_slab_Å": {"C1–Si(s)": [2.02, 2.02], "C1–Sc(s)": [2.22, 2.24], "C2–Sc(s)": [2.62], "H3–Sc(s)": [2.19]}, "own_bonds_Å": {"C1–C2": 1.51, "C2–H3": 1.15, "C2–H4": 1.11, "C2–C5": 1.53, "C5–H6": 1.1, "C5–H7": 1.1, "C5–H8": 1.1}, "bader_charge_e": -1.72, "bader_charges_e": {"C1": -1.58, "C2": 0.02, "H3": -0.13, "H4": -0.01, "C5": 0.03, "H6": -0.02, "H7": -0.02, "H8": -0.01}, "work_function_eV": {"clean": 2.93, "with_it": 2.94}, "d_band_centre_of_the_bonded_atoms_when_clean_eV": 1.38, "largest_move_of_a_slab_atom_Å": 0.22, "wavenumbers_cm-1": "81 105 171 235 268 353 452 533 757 893 1036 1047 1059 1238 1313 1346 1429 1430 1455 2409 2886 2923 2989 2994", "poses_and_their_eV_above_it_on_the_structures_mesh": [["C to 2 Sc and 2 Si; C to 1 Sc; H to 1 Sc", 0.0], ["C to 2 Sc and 2 Si; C to 1 Sc", 0.05], ["C to 2 Sc and 1 Si", 0.08], ["C to 2 Sc and 1 Si; C to 1 Sc; H to 1 Sc", 0.09], ["C to 2 Sc and 1 Si", 0.12]], "structure_Å": "C1 0.00 0.00 0.84; C2 -0.41 0.45 2.22; H3 -1.31 1.18 2.22; H4 0.38 1.07 2.67; C5 -0.81 -0.66 3.21; H6 0.06 -1.31 3.40; H7 -1.61 -1.29 2.78; H8 -1.15 -0.24 4.17; Si(s) 1.15 1.27 -0.24; Si(s) -1.17 -1.25 -0.23; Sc(s) -1.55 1.41 0.06; Sc(s) 1.53 -1.41 0.05"}, "run_times": ["a search for a fragment's poses with the learned potential PET-MAD (72 atoms): 578 s on 16 vCPUs (Intel Xeon).", "relaxations with a learned potential, and not DFT (72 atoms): 22 s on one shared H100.", "rev-vdW-DF2 relaxation of a slab, 6 runs (64 to 72 atoms): 66 to 312 s each on 16 vCPUs (AMD EPYC, Intel Xeon).", "rev-vdW-DF2 single point on a slab, with a search for lower electronic states, 3 runs (64 to 72 atoms): 26 to 242 s each on 16 vCPUs (AMD EPYC, Intel Xeon).", "r²SCAN+rVV10 single point on a slab, with a search for lower electronic states, 2 runs (64 to 72 atoms): 99 to 319 s each on 16 vCPUs (AMD EPYC, Intel Xeon).", "optB88-vdW single point on a slab, with a search for lower electronic states, 2 runs (64 to 72 atoms): 34 to 110 s each on 16 vCPUs (AMD EPYC).", "RPBE single point on a slab, with a search for lower electronic states, 2 runs (64 to 72 atoms): 41 to 48 s each on 16 vCPUs (AMD EPYC, Intel Xeon).", "rev-vdW-DF2 force constants of an adsorbate by finite differences in the DFT code, 2 runs (72 atoms): 548 to 683 s each on 16 vCPUs (Intel Xeon)."]}